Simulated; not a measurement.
{"formula": "Li4CoFeO6", "space_group": "P1", "property": "effective masses", "method": {"name": "r²SCAN+U without spin–orbit coupling or phonons, as the bare bands' conductivity masses, averaged over each edge's carriers at 300 K", "program": "The DFT code and BoltzTraP2 26.3.1"}, "notes": ["A carrier's mass is the harmonic mean over directions.", "The distance to the next band is the least at one k-point, among the states within 0.1 eV of the edge.", "The moments are held in their order, which a real crystal may have lost at 300 K. Another order, even of nearly the same energy, can halve or double a heavy mass.", "These masses can depend strongly on the U, and with the same U two codes differed by a quarter in one of our tests. Real carriers in such a crystal may hop as small polarons, which are left out.", "The remaining notes are on the crystal's structure and ground state.", "In our tests on oxides, the gap in r²SCAN with a U missed measured ones by 0.5 eV on average, and was about as often too wide as too narrow.", "r²SCAN+U can choose the wrong magnetic order, or give one to a crystal that really has none.", "With a U, an order of the d orbitals can distort a crystal far more than it really does."], "caution": "Some of these results are doubtful; see the notes after them.", "structure": {"cell": {"a": 4.887, "b": 4.896, "c": 4.97, "alpha": 71.47, "beta": 79.75, "gamma": 61.63}, "sites": [["Li", "1a", 0, 0, 0], ["Li", "1a", 0.0194, 0.4817, 0.5072], ["Li", "1a", 0.3196, 0.8452, 0.4994], ["Li", "1a", 0.6744, 0.1649, 0.4923], ["Co", "1a", 0.3283, 0.3287, 0.9986], ["Fe", "1a", 0.6653, 0.6675, 0.9983], ["O", "1a", 0.0022, 0.7145, 0.7773], ["O", "1a", 0.0189, 0.2643, 0.2354], ["O", "1a", 0.3441, 0.1002, 0.7658], ["O", "1a", 0.3589, 0.5663, 0.221], ["O", "1a", 0.6372, 0.9322, 0.2159], ["O", "1a", 0.639, 0.4367, 0.7745]], "relaxed_in": "r²SCAN+U (U = 2.3 eV on Co and 2.5 eV on Fe)", "starting_structure": "a calculated one from the Open Quantum Materials Database"}, "values": {"electron_mass_mₑ": 2.5, "electron_masses_by_direction_mₑ": {"at 13° from [10−1]": 1.4, "at 13° from [110]": 2.1, "at 17° from [1−11]": 47}, "electron_density_of_states_mass_mₑ": 4.0, "effective_density_of_conduction_states_at_300_K_per_cm3": 2e+20, "distance_to_the_next_conduction_band_of_its_spin_eV": 0.4, "hole_mass_mₑ": 7.6, "hole_masses_by_direction_mₑ": {"at 4° from [01−1]": 3.8, "at 14° from [101]": 14, "at 15° from [1−1−1]": 16}, "hole_density_of_states_mass_mₑ": 9.7, "effective_density_of_valence_states_at_300_K_per_cm3": 7.6e+20, "distance_to_the_next_valence_band_of_its_spin_eV": 0.56}, "ground_state": {"method": "r²SCAN+U", "program": "dft", "energy_above_hull_meV_per_atom": 17, "magnetic_order": "antiferromagnetic"}, "notes_on_the_results": {"notes": ["The gap of these bands, 0.77 eV, is well under HSE06's, 2.00, but HSE06 can overstate the gaps of such compounds, so either may be the nearer.", "The magnetic cell is twice as large as the crystal's primitive cell. That folds the bands, so the next band can be the same one, brought from another wavevector.", "The remaining notes are on the crystal's structure and ground state.", "The crystal's relaxation began in space group C2 with 12 atoms in the primitive cell, and didn't keep that symmetry.", "The crystal lies 17 meV per atom above another structure of this formula, one built by analogy with a form of Li₄FeRhO₆, in space group C2."], "on_the_method": {"known_error": "We have no test on magnets or on bands as narrow as its holes', whose masses depend strongly on the functional and the U, and whose real carriers often hop as small polarons."}}, "run_times": {"this_property": ["r²SCAN+U single point with band energies, 6 runs (24 atoms, 224 k-points, spin-polarised): from 38 s (bands at 45 k-points) to 3.4 min (bands at 320 k-points) on 16 vCPUs, summing to 11 min.", "BoltzTraP2, band interpolation and Boltzmann transport (24 atoms, 6 bands, 432 irreducible k-points): 10 s on 4 vCPUs (AMD EPYC).", "Together these used 3.0 vCPU-hours."]}}